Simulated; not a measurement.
{"formula": "TiNbAlC", "space_group": "P-3m1", "property": "plasma frequency and Fermi velocity", "method": {"name": "r²SCAN", "program": "The DFT code and BoltzTraP2 26.3.1", "known_error": "In our tests on 28 metals, its plasma frequencies missed the measured ones by 13% in the median and were mostly too high, most of all in the magnets Fe and FeSn, at 1.7 and 2.6 times the measured."}, "notes": ["BoltzTraP2 interpolated the bands from 181 irreducible k-points. The sums over the Fermi surface are at 300 K, without spin–orbit coupling. The plasma frequency is Drude's, unscreened. All electrons are taken to have one mean free path λ, which isn't calculated. Correlations that make electrons heavier are left out."], "values": {"plasma_frequency_eV": 3.23, "rms_fermi_velocity_1e5_m_per_s": 4.73, "resistivity_times_mean_free_path_1e-16_ohm_m2": 23.4, "lowest_plasma_frequency_eV": 1.09, "highest_plasma_frequency_eV": 3.88, "resistivity_times_mean_free_path_along_best_axis_1e-16_ohm_m2": 16.4, "resistivity_times_mean_free_path_along_worst_axis_1e-16_ohm_m2": 154}, "structure": {"cell": {"a": 3.078, "c": 13.867}, "sites": [["Ti", "2d", "1/3", "2/3", 0.0823], ["Nb", "2d", "1/3", "2/3", 0.4092], ["Al", "2d", "1/3", "2/3", 0.7541], ["C", "1a", 0, 0, 0], ["C", "1b", 0, 0, 0.5]], "relaxed_in": "r²SCAN", "starting_structure": "a calculated one from the Materials Project"}, "ground_state": {"method": "r²SCAN", "program": "dft", "energy_above_hull_meV_per_atom": 21, "magnetic_order": "none"}, "notes_on_the_results": {"notes": ["The plasma frequency is 3.88 eV in the ab plane and 1.09 along c, with a root mean square of 3.23. On their own k-mesh, these sums have 0.25 states per eV and atom at the Fermi level.", "The resistivity times λ is 16.4 × 10⁻¹⁶ Ω m² in the ab plane and 154 along c, with a harmonic mean of 23.4."]}, "run_times": {"this_property": ["r²SCAN single point with band energies, 2 runs (8 atoms, 441 k-points): 10 s (bands at 100 k-points) and 13 s (bands at 181 k-points) on 4 vCPUs (AMD EPYC).", "r²SCAN single point with band energies (8 atoms, 441 k-points, bands at 320 k-points): 6 s on 16 vCPUs (AMD EPYC).", "BoltzTraP2, band interpolation and Boltzmann transport, 2 runs (8 atoms, 5 bands): 4 s (181 irreducible k-points) and 5 s (100 irreducible k-points) on 4 vCPUs (AMD EPYC).", "Together these used 3.7 vCPU-minutes."]}}